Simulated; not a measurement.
{"formula": "CrNb2S6", "space_group": "C2/m", "property": "plasma frequency and Fermi velocity", "method": {"name": "r²SCAN+rVV10", "program": "The DFT code and BoltzTraP2 26.3.1", "known_error": "In our tests on 28 metals, its plasma frequencies missed the measured ones by 13% in the median and were mostly too high, most of all in the magnets Fe and FeSn, at 1.7 and 2.6 times the measured."}, "notes": ["BoltzTraP2 interpolated the bands from 352 irreducible k-points. The sums over the Fermi surface are at 300 K, without spin–orbit coupling. The plasma frequency is Drude's, unscreened. All electrons are taken to have one mean free path λ, which isn't calculated. Correlations that make electrons heavier are left out.", "These are the figures of the magnetic order that is given, and can change much with that order.", "The remaining notes are on the crystal's structure and ground state.", "Without a U, r²SCAN+rVV10 can turn an insulating sulfide or selenide with moments into a metal, as r²SCAN did GaV₄S₈ in our tests, though most such metals had no gap in HSE06 either.", "r²SCAN+rVV10 can give a metal moments that are too large, or that the real one lacks, and can choose the wrong order."], "caution": "The crystal's structure or ground state is in some doubt; see the notes after the results.", "structure": {"cell": {"a": 15.398, "b": 3.391, "c": 7.18, "beta": 107.96}, "sites": [["Cr", "2a", 0, 0, 0], ["Nb", "4i", 0.3429, 0, 0.6737], ["S", "4i", 0.1631, 0, 0.0827], ["S", "4i", 0.1685, 0, 0.5831], ["S", "4i", 0.4953, 0, 0.2339]], "relaxed_in": "r²SCAN+rVV10", "starting_structure": "a calculated one from the Alexandria database"}, "values": {"plasma_frequency_eV": 2.64, "rms_fermi_velocity_1e5_m_per_s": 4.26, "resistivity_times_mean_free_path_1e-16_ohm_m2": 31.3, "lowest_plasma_frequency_eV": 1.01, "highest_plasma_frequency_eV": 3.79, "resistivity_times_mean_free_path_along_best_axis_1e-16_ohm_m2": 15.5, "resistivity_times_mean_free_path_along_worst_axis_1e-16_ohm_m2": 185, "spin_polarisation_of_current_percent": -48}, "ground_state": {"method": "r²SCAN+rVV10", "program": "dft", "energy_above_hull_meV_per_atom": 52, "magnetic_order": "ferromagnetic", "kind_of_order_is_decided_in_this_method": false}, "notes_on_the_results": {"notes": ["The plasma frequency is 3.79 eV along b, 2.34 at 27° from [101] and 1.01 at 15° from [10−1], with a root mean square of 2.64.", "The resistivity times λ is 15.5 × 10⁻¹⁶ Ω m² along b, 38.4 at 27° from [101] and 185 at 15° from [10−1], with a harmonic mean of 31.3.", "The mean plasma frequency is 1.35 eV for the majority spin and 2.26 eV for the minority spin, which add in squares. In these sums the two spins have 0.07 and 0.22 states per eV and atom, with root-mean-square velocities of 4.46 and 4.20 × 10⁵ m/s. With one relaxation time, the current's spin polarisation is 48%, in favour of the minority spin.", "The remaining notes are on the crystal's structure and ground state.", "The magnetic order is undecided, since the lowest states are too close to rank with confidence."]}, "run_times": {"this_property": ["r²SCAN+rVV10 single point with band energies, 3 runs (9 atoms, 640 k-points, spin-polarised): from 24 s (bands at 128 k-points) to 33 s (bands at 352 k-points) on 16 vCPUs (AMD EPYC), summing to 85 s.", "BoltzTraP2, band interpolation and Boltzmann transport, 2 runs (9 atoms, 5 bands): 3 s (128 irreducible k-points) and 4 s (352 irreducible k-points) on 4 vCPUs (AMD EPYC).", "Together these used 23 vCPU-minutes."]}}